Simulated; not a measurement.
{"formula": "Pt2RhTe6", "space_group": "C2/m", "property": "plasma frequency and Fermi velocity", "method": {"name": "r²SCAN+rVV10", "program": "The DFT code and BoltzTraP2 26.3.1", "known_error": "In our tests on 28 metals, its plasma frequencies missed the measured ones by 13% in the median and were mostly too high, most of all in the magnets Fe and FeSn, at 1.7 and 2.6 times the measured."}, "notes": ["BoltzTraP2 interpolated the bands from 2018 irreducible k-points. The sums over the Fermi surface are at 300 K, without spin–orbit coupling. The plasma frequency is Drude's, unscreened. All electrons are taken to have one mean free path λ, which isn't calculated. Correlations that make electrons heavier are left out."], "structure": {"cell": {"a": 12.018, "b": 3.959, "c": 10.987, "beta": 112.85}, "sites": [["Pt", "4i", 0.3338, 0, 0.6667], ["Rh", "2a", 0, 0, 0], ["Te", "4i", -0.0041, 0, 0.7582], ["Te", "4i", 0.3282, 0, 0.4197], ["Te", "4i", 0.3411, 0, 0.914]], "relaxed_in": "r²SCAN+rVV10", "starting_structure": "a calculated one from the Alexandria database"}, "values": {"plasma_frequency_eV": 2.41, "rms_fermi_velocity_1e5_m_per_s": 4.0, "resistivity_times_mean_free_path_1e-16_ohm_m2": 38.8, "lowest_plasma_frequency_eV": 2.02, "highest_plasma_frequency_eV": 2.85, "resistivity_times_mean_free_path_along_best_axis_1e-16_ohm_m2": 30.7, "resistivity_times_mean_free_path_along_worst_axis_1e-16_ohm_m2": 47.3}, "ground_state": {"method": "r²SCAN+rVV10", "program": "dft", "energy_above_hull_meV_per_atom": 56, "magnetic_order": "none"}, "notes_on_the_results": {"notes": ["The plasma frequency is 2.85 eV along b, 2.28 at 19° from the normal to the ab plane and 2.02 at 19° from a, with a root mean square of 2.41. On their own k-mesh, these sums have 0.37 states per eV and atom at the Fermi level.", "The resistivity times λ is 30.7 × 10⁻¹⁶ Ω m² along b, 42.2 at 3° from the normal to the bc plane and 47.3 at 3° from c, with a harmonic mean of 38.8.", "The remaining notes are on the crystal's structure and ground state.", "The crystal lies 56 meV per atom above another structure of this formula, one built by analogy with a form of Ni₂RhTe₆, in space group P-31m.", "Spin–orbit coupling takes the ground state's density of states at the Fermi level from 0.35 to 0.25 per eV per atom."]}, "run_times": {"this_property": ["r²SCAN+rVV10 single point with band energies, 8 runs (9 atoms, 180 k-points): from 13 s (bands at 82 k-points) to 30 s (bands at 1,009 k-points) on 16 vCPUs (AMD EPYC), summing to 2.9 min.", "BoltzTraP2, band interpolation and Boltzmann transport, 4 runs (9 atoms): from 3 s (5 bands, 82 irreducible k-points) to 17 s (6 bands, 2,018 irreducible k-points) on 4 vCPUs (AMD EPYC), summing to 27 s.", "Together these used 48 vCPU-minutes."]}}